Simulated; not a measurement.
{"material": "amorphous Hf₀.₉Nb₀.₁O₂.₀₅ on 4H-SiC", "family": "amorphous insulators on GaN and silicon carbide", "design": {"channel": "4H-SiC", "host": "Hf", "guest": "Nb", "share": 0.1, "nitrogen": 0}, "what": "one periodic stack of amorphous Hf₀.₉Nb₀.₁O₂.₀₅ and 4H-SiC(0001), with two interfaces", "formula": "Hf32Nb4C120H24O86Si120", "method": "Quenched from the melt with the learned potential PET-MAD, and partly relaxed in r²SCAN with the channel's inner planes held. The barriers use this stack's line-up, HSE06 edges for the channel, and dielectric-dependent PBE0 edges for the vibrating glass. The channel is two mirrored halves, whose backs are capped with hydrogen and face each other across a gap.", "check_against_measurements": {"summary": "Barriers for holes were compared with 18 photoemission values from three groups, mostly of simple oxides on GaN. A change of insulator within one group's values was 0.63 eV off, against 1.03 eV for predicting no change, but among the metal oxides alone it was hardly better than predicting no change. Barriers for electrons failed the same check (1.6 eV off, no better than no change), and oxynitrides, the interface's own dipole and the other properties are unchecked.", "properties": {"barrier for holes": {"bar": "missed, with an error in a change of 0.63 eV, where 0.5 was allowed and predicting no change gives 1.03", "least_change_taken_as_resolved": "0.65 eV"}}, "failed": {"barrier for electrons": "an error in a change of 1.63 eV, against a bar of 0.50 and 1.60 for predicting no change"}}, "known_limit": "Against 12 measured cases on GaN and SiC, ten of this method's conduction edges were within about 0.8 eV, as often high as low. MgO's was about 3 eV too low, and that of an oxide of Al and Ti 1.5 eV too high. So a change in the barrier for electrons between insulators was no better than predicting none.", "caveats": ["By our own rule, a cell is partly crystallised if its cations' strongest Bragg peak is over half a perfect crystal's. Glassy ones have 0.15 to 0.4 of it, and some lie between.", "The hybrid's gaps of these glasses can miss those of real films by about 2 eV either way. Silica's is 9.9 eV against a measured 8.9 (Afanas'ev and Stesmans, 2000), and MgO's barriers on GaN are 2.3 eV for holes and 0.1 for electrons, against a measured 1.2 and 2.8 (Supardan and colleagues, 2019)."], "against_photoemission": "This very pair wasn't compared. In the check's HfO₂ on 4H-SiC, the insulator's conduction edge over the channel's valence edge is 0.23 eV above one group's measured value, and the barrier for holes is 0.57 eV above one group's measured value. This design may miss by another amount.", "quench_ps": 13.8, "partly_crystallised": false, "strongest_bragg_peak_of_the_cations": 0.328, "barriers_ev": {"electrons": 0.514, "holes": 2.234}, "r2scan_gap_at_one_k_point_ev": 1.756, "largest_force_left_ev_angstrom": 0.093, "structure_from_learned_potential": {"lattice_angstrom": [[9.228, 5.328, 0.0], [-9.228, 5.328, 0.0], [0.0, 0.0, 46.672]], "sites_fractional": [["Si", 0.0033, 0.5071, 0.5878], ["Si", 0.1682, 0.8392, 0.5873], ["Si", 0.9967, 0.0028, 0.5876], ["Si", 0.1632, 0.335, 0.5878], ["Si", 0.3334, 0.6719, 0.5872], ["Si", 0.3304, 0.1744, 0.5889], ["Si", 0.5002, 0.5065, 0.5883], ["Si", 0.6642, 0.8355, 0.5859], ["Si", 0.5017, 0.0062, 0.5879], ["Si", 0.667, 0.3411, 0.5869], ["Si", 0.8332, 0.6695, 0.5869], ["Si", 0.83, 0.1708, 0.5863], ["C", 0.1676, 0.6713, 0.5737], ["C", 0.3344, 0.0074, 0.5749], ["C", 0.1631, 0.1691, 0.574], ["C", 0.3322, 0.5025, 0.5747], ["C", 0.4987, 0.8375, 0.5734], ["C", 0.499, 0.3392, 0.5744], ["C", 0.666, 0.669, 0.5735], ["C", 0.8309, 0.0034, 0.5735], ["C", 0.6656, 0.1729, 0.5735], ["C", 0.8361, 0.5044, 0.5737], ["C", 0.9996, 0.837, 0.5742], ["C", 0.9992, 0.3379, 0.5741], ["Si", 0.1667, 0.6672, 0.5333], ["Si", 0.3336, 0.0016, 0.5339], ["Si", 0.166, 0.167, 0.5336], ["Si", 0.3333, 0.5001, 0.5337], ["Si", 0.4995, 0.834, 0.5332], ["Si", 0.4995, 0.3343, 0.5337], ["Si", 0.6663, 0.6665, 0.5332], ["Si", 0.833, 0.0006, 0.5332], ["Si", 0.6662, 0.1677, 0.5332], ["Si", 0.8341, 0.5006, 0.5333], ["Si", 0.9999, 0.834, 0.5335], ["Si", 1.0, 0.3342, 0.5334], ["C", 0.1667, 0.5, 0.5198], ["C", 0.3333, 0.8333, 0.5198], ["C", 0.1667, 1.0, 0.5198], ["C", 0.3333, 0.3333, 0.5198], ["C", 0.5, 0.6667, 0.5198], ["C", 0.5, 0.1667, 0.5198], ["C", 0.6667, 0.5, 0.5198], ["C", 0.8333, 0.8333, 0.5198], ["C", 0.6667, 1.0, 0.5198], ["C", 0.8333, 0.3333, 0.5198], ["C", 0.0, 0.6667, 0.5198], ["C", 0.0, 0.1667, 0.5198], ["Si", 0.1667, 0.5, 0.4793], ["Si", 0.3333, 0.8333, 0.4793], ["Si", 0.1667, 1.0, 0.4793], ["Si", 0.3333, 0.3333, 0.4793], ["Si", 0.5, 0.6667, 0.4793], ["Si", 0.5, 0.1667, 0.4793], ["Si", 0.6667, 0.5, 0.4793], ["Si", 0.8333, 0.8333, 0.4793], ["Si", 0.6667, 1.0, 0.4793], ["Si", 0.8333, 0.3333, 0.4793], ["Si", 0.0, 0.6667, 0.4793], ["Si", 0.0, 0.1667, 0.4793], ["C", 0.1667, 0.6667, 0.4658], ["C", 0.3333, 0.0, 0.4658], ["C", 0.1667, 0.1667, 0.4658], ["C", 0.3333, 0.5, 0.4658], ["C", 0.5, 0.8333, 0.4658], ["C", 0.5, 0.3333, 0.4658], ["C", 0.6667, 0.6667, 0.4658], ["C", 0.8333, 0.0, 0.4658], ["C", 0.6667, 0.1667, 0.4658], ["C", 0.8333, 0.5, 0.4658], ["C", 0.0, 0.8333, 0.4658], ["C", 0.0, 0.3333, 0.4658], ["Si", 0.1667, 0.6667, 0.4253], ["Si", 0.3333, 0.0, 0.4253], ["Si", 0.1667, 0.1667, 0.4253], ["Si", 0.3333, 0.5, 0.4253], ["Si", 0.5, 0.8333, 0.4253], ["Si", 0.5, 0.3333, 0.4253], ["Si", 0.6667, 0.6667, 0.4253], ["Si", 0.8333, 0.0, 0.4253], ["Si", 0.6667, 0.1667, 0.4253], ["Si", 0.8333, 0.5, 0.4253], ["Si", 0.0, 0.8333, 0.4253], ["Si", 0.0, 0.3333, 0.4253], ["C", 1.0, 0.5, 0.412], ["C", 0.1667, 0.8333, 0.412], ["C", 0.0, 0.0, 0.412], ["C", 0.1667, 0.3333, 0.412], ["C", 0.3333, 0.6667, 0.412], ["C", 0.3333, 0.1667, 0.412], ["C", 0.5, 0.5, 0.412], ["C", 0.6667, 0.8333, 0.412], ["C", 0.5, 1.0, 0.412], ["C", 0.6667, 0.3333, 0.412], ["C", 0.8333, 0.6667, 0.412], ["C", 0.8333, 0.1667, 0.412], ["Si", 1.0, 0.5, 0.3714], ["Si", 0.1667, 0.8333, 0.3714], ["Si", 0.0, 0.0, 0.3714], ["Si", 0.1667, 0.3333, 0.3714], ["Si", 0.3333, 0.6667, 0.3714], ["Si", 0.3333, 0.1667, 0.3714], ["Si", 0.5, 0.5, 0.3714], ["Si", 0.6667, 0.8333, 0.3714], ["Si", 0.5, 1.0, 0.3714], ["Si", 0.6667, 0.3333, 0.3714], ["Si", 0.8333, 0.6667, 0.3714], ["Si", 0.8333, 0.1667, 0.3714], ["C", 0.1667, 0.6667, 0.3579], ["C", 0.3333, 0.0, 0.3579], ["C", 0.1667, 0.1667, 0.3579], ["C", 0.3333, 0.5, 0.3579], ["C", 0.5, 0.8333, 0.3579], ["C", 0.5, 0.3333, 0.3579], ["C", 0.6667, 0.6667, 0.3579], ["C", 0.8333, 0.0, 0.3579], ["C", 0.6667, 0.1667, 0.3579], ["C", 0.8333, 0.5, 0.3579], ["C", 0.0, 0.8333, 0.3579], ["C", 0.0, 0.3333, 0.3579], ["H", 0.1667, 0.6667, 0.3349], ["H", 0.3333, 0.0, 0.3349], ["H", 0.1667, 0.1667, 0.3349], ["H", 0.3333, 0.5, 0.3349], ["H", 0.5, 0.8333, 0.3349], ["H", 0.5, 0.3333, 0.3349], ["H", 0.6667, 0.6667, 0.3349], ["H", 0.8333, 0.0, 0.3349], ["H", 0.6667, 0.1667, 0.3349], ["H", 0.8333, 0.5, 0.3349], ["H", 0.0, 0.8333, 0.3349], ["H", 0.0, 0.3333, 0.3349], ["Si", 0.9996, 0.5022, 0.9995], ["Si", 0.1642, 0.8353, 0.999], ["Si", 0.9989, 0.004, 0.0004], ["Si", 0.1659, 0.3381, 0.001], ["Si", 0.3385, 0.6748, 0.9987], ["Si", 0.3329, 0.167, 0.999], ["Si", 0.4975, 0.4991, 0.001], ["Si", 0.6655, 0.8328, 0.0001], ["Si", 0.5067, 0.0028, 0.9994], ["Si", 0.6672, 0.3339, 0.0001], ["Si", 0.8286, 0.6674, 0.0009], ["Si", 0.8356, 0.1688, 0.0007], ["C", 0.168, 0.6698, 0.0121], ["C", 0.3349, 1.0, 0.0119], ["C", 0.1678, 0.1703, 0.0134], ["C", 0.3332, 0.5049, 0.0131], ["C", 0.5019, 0.8366, 0.0138], ["C", 0.4989, 0.3324, 0.0132], ["C", 0.6641, 0.6668, 0.0142], ["C", 0.832, 0.0001, 0.0136], ["C", 0.668, 0.1683, 0.0139], ["C", 0.8333, 0.5021, 0.0134], ["C", 0.9986, 0.8349, 0.0133], ["C", 0.9998, 0.3369, 0.014], ["Si", 0.1671, 0.6674, 0.0533], ["Si", 0.3337, 0.9998, 0.0532], ["Si", 0.1671, 0.1674, 0.0539], ["Si", 0.3333, 0.5013, 0.0538], ["Si", 0.5002, 0.834, 0.0539], ["Si", 0.4996, 0.3327, 0.0538], ["Si", 0.6663, 0.6668, 0.0542], ["Si", 0.8329, 0.9998, 0.0539], ["Si", 0.6666, 0.1666, 0.054], ["Si", 0.8334, 0.5002, 0.0539], ["Si", 0.9999, 0.8336, 0.0538], ["Si", 0.9998, 0.3341, 0.0541], ["C", 0.1667, 0.5, 0.0673], ["C", 0.3333, 0.8333, 0.0673], ["C", 0.1667, 1.0, 0.0673], ["C", 0.3333, 0.3333, 0.0673], ["C", 0.5, 0.6667, 0.0673], ["C", 0.5, 0.1667, 0.0673], ["C", 0.6667, 0.5, 0.0673], ["C", 0.8333, 0.8333, 0.0673], ["C", 0.6667, 1.0, 0.0673], ["C", 0.8333, 0.3333, 0.0673], ["C", 0.0, 0.6667, 0.0673], ["C", 0.0, 0.1667, 0.0673], ["Si", 0.1667, 0.5, 0.1079], ["Si", 0.3333, 0.8333, 0.1079], ["Si", 0.1667, 1.0, 0.1079], ["Si", 0.3333, 0.3333, 0.1079], ["Si", 0.5, 0.6667, 0.1079], ["Si", 0.5, 0.1667, 0.1079], ["Si", 0.6667, 0.5, 0.1079], ["Si", 0.8333, 0.8333, 0.1079], ["Si", 0.6667, 1.0, 0.1079], ["Si", 0.8333, 0.3333, 0.1079], ["Si", 0.0, 0.6667, 0.1079], ["Si", 0.0, 0.1667, 0.1079], ["C", 0.1667, 0.6667, 0.1214], ["C", 0.3333, 0.0, 0.1214], ["C", 0.1667, 0.1667, 0.1214], ["C", 0.3333, 0.5, 0.1214], ["C", 0.5, 0.8333, 0.1214], ["C", 0.5, 0.3333, 0.1214], ["C", 0.6667, 0.6667, 0.1214], ["C", 0.8333, 0.0, 0.1214], ["C", 0.6667, 0.1667, 0.1214], ["C", 0.8333, 0.5, 0.1214], ["C", 0.0, 0.8333, 0.1214], ["C", 0.0, 0.3333, 0.1214], ["Si", 0.1667, 0.6667, 0.1619], ["Si", 0.3333, 0.0, 0.1619], ["Si", 0.1667, 0.1667, 0.1619], ["Si", 0.3333, 0.5, 0.1619], ["Si", 0.5, 0.8333, 0.1619], ["Si", 0.5, 0.3333, 0.1619], ["Si", 0.6667, 0.6667, 0.1619], ["Si", 0.8333, 0.0, 0.1619], ["Si", 0.6667, 0.1667, 0.1619], ["Si", 0.8333, 0.5, 0.1619], ["Si", 0.0, 0.8333, 0.1619], ["Si", 0.0, 0.3333, 0.1619], ["C", 1.0, 0.5, 0.1752], ["C", 0.1667, 0.8333, 0.1752], ["C", 0.0, 0.0, 0.1752], ["C", 0.1667, 0.3333, 0.1752], ["C", 0.3333, 0.6667, 0.1752], ["C", 0.3333, 0.1667, 0.1752], ["C", 0.5, 0.5, 0.1752], ["C", 0.6667, 0.8333, 0.1752], ["C", 0.5, 1.0, 0.1752], ["C", 0.6667, 0.3333, 0.1752], ["C", 0.8333, 0.6667, 0.1752], ["C", 0.8333, 0.1667, 0.1752], ["Si", 1.0, 0.5, 0.2158], ["Si", 0.1667, 0.8333, 0.2158], ["Si", 0.0, 0.0, 0.2158], ["Si", 0.1667, 0.3333, 0.2158], ["Si", 0.3333, 0.6667, 0.2158], ["Si", 0.3333, 0.1667, 0.2158], ["Si", 0.5, 0.5, 0.2158], ["Si", 0.6667, 0.8333, 0.2158], ["Si", 0.5, 1.0, 0.2158], ["Si", 0.6667, 0.3333, 0.2158], ["Si", 0.8333, 0.6667, 0.2158], ["Si", 0.8333, 0.1667, 0.2158], ["C", 0.1667, 0.6667, 0.2293], ["C", 0.3333, 0.0, 0.2293], ["C", 0.1667, 0.1667, 0.2293], ["C", 0.3333, 0.5, 0.2293], ["C", 0.5, 0.8333, 0.2293], ["C", 0.5, 0.3333, 0.2293], ["C", 0.6667, 0.6667, 0.2293], ["C", 0.8333, 0.0, 0.2293], ["C", 0.6667, 0.1667, 0.2293], ["C", 0.8333, 0.5, 0.2293], ["C", 0.0, 0.8333, 0.2293], ["C", 0.0, 0.3333, 0.2293], ["H", 0.1667, 0.6667, 0.2522], ["H", 0.3333, 0.0, 0.2522], ["H", 0.1667, 0.1667, 0.2522], ["H", 0.3333, 0.5, 0.2522], ["H", 0.5, 0.8333, 0.2522], ["H", 0.5, 0.3333, 0.2522], ["H", 0.6667, 0.6667, 0.2522], ["H", 0.8333, 0.0, 0.2522], ["H", 0.6667, 0.1667, 0.2522], ["H", 0.8333, 0.5, 0.2522], ["H", 0.0, 0.8333, 0.2522], ["H", 0.0, 0.3333, 0.2522], ["O", 0.7021, 0.4607, 0.8123], ["O", 0.0041, 0.0133, 0.9657], ["O", 0.0495, 0.7762, 0.6802], ["O", 0.3911, 0.524, 0.677], ["O", 0.996, 0.8399, 0.9181], ["O", 0.2419, 0.1297, 0.8132], ["Hf", 0.0853, 0.9163, 0.8092], ["Hf", 0.827, 0.9303, 0.652], ["O", 0.0905, 0.4771, 0.8481], ["O", 0.3741, 0.6483, 0.8514], ["O", 0.6127, 0.0179, 0.9103], ["O", 0.8264, 0.1749, 0.6216], ["O", 0.245, 0.86, 0.8025], ["O", 0.6213, 0.7962, 0.8076], ["Hf", 0.8685, 0.0617, 0.7165], ["O", 0.6175, 0.8996, 0.6706], ["Hf", 0.2997, 0.3164, 0.6544], ["Hf", 0.7781, 0.8718, 0.7755], ["O", 0.671, 0.3632, 0.622], ["O", 0.6206, 0.2637, 0.9061], ["O", 0.6582, 0.827, 0.621], ["O", 0.4495, 0.4659, 0.8138], ["O", 0.8718, 0.7445, 0.7983], ["Hf", 0.2546, 0.4536, 0.8278], ["Nb", 0.5128, 0.8331, 0.9361], ["O", 0.1983, 0.4791, 0.9074], ["O", 0.4433, 0.0851, 0.7363], ["Hf", 0.4557, 0.267, 0.8117], ["Hf", 0.8518, 0.4048, 0.7096], ["O", 0.7563, 0.2978, 0.8563], ["O", 0.0371, 0.5104, 0.6791], ["O", 0.1427, 0.8352, 0.9632], ["O", 0.0166, 0.5131, 0.6238], ["Hf", 0.4297, 0.8263, 0.8135], ["O", 0.5014, 0.4283, 0.9061], ["O", 0.815, 0.6618, 0.9654], ["Hf", 0.8723, 0.7415, 0.7003], ["O", 0.9994, 0.5127, 0.9642], ["O", 0.3381, 0.6765, 0.6224], ["Hf", 0.9773, 0.3291, 0.6506], ["O", 0.2216, 0.7859, 0.8586], ["O", 0.67, 0.3254, 0.9654], ["O", 0.8971, 0.5945, 0.8604], ["O", 0.8973, 0.6262, 0.7332], ["O", 0.7832, 0.5564, 0.9163], ["O", 0.4929, 0.0966, 0.6789], ["O", 0.7569, 0.1822, 0.718], ["Hf", 0.4858, 0.703, 0.6527], ["O", 0.4829, 0.9212, 0.7747], ["O", 0.5327, 0.41, 0.7209], ["O", 0.6531, 0.8187, 0.9651], ["O", 0.2563, 0.178, 0.6864], ["Nb", 0.0783, 0.3245, 0.929], ["O", 0.8198, 0.6533, 0.6218], ["Hf", 0.6898, 0.4523, 0.8802], ["O", 0.3181, 0.1492, 0.9642], ["Nb", 0.2437, 0.6483, 0.8797], ["Nb", 0.6811, 0.5069, 0.649], ["O", 0.3658, 0.7765, 0.9074], ["O", 0.2964, 0.6223, 0.7982], ["O", 0.5199, 0.0147, 0.6223], ["Hf", 0.1422, 0.1716, 0.7718], ["O", 0.4847, 0.2483, 0.8578], ["O", 0.9657, 0.0184, 0.7936], ["O", 0.159, 0.3509, 0.966], ["Hf", 0.633, 0.1335, 0.7571], ["O", 0.3203, 0.1971, 0.6228], ["O", 0.1313, 0.3355, 0.6771], ["O", 0.8078, 0.8501, 0.7336], ["O", 0.2526, 0.3231, 0.8588], ["O", 0.1693, 0.8329, 0.6219], ["O", 0.0327, 0.4313, 0.7299], ["O", 0.2064, 0.7133, 0.7452], ["O", 0.7087, 0.707, 0.6676], ["O", 0.6508, 0.6165, 0.7696], ["O", 0.4949, 0.4951, 0.9663], ["O", 0.2508, 0.0355, 0.8969], ["Hf", 0.1501, 0.0223, 0.9389], ["O", 0.1528, 0.3343, 0.6233], ["Hf", 0.3335, 0.2573, 0.8873], ["O", 0.1489, 0.9777, 0.7637], ["O", 0.1392, 0.3478, 0.7909], ["Hf", 0.6297, 0.5945, 0.9356], ["Hf", 0.0852, 0.8317, 0.8801], ["O", 0.5091, 0.3607, 0.6663], ["Hf", 0.643, 0.0952, 0.6571], ["O", 0.535, 0.0075, 0.9636], ["Hf", 0.8131, 0.5516, 0.7713], ["Hf", 0.1394, 0.7032, 0.6542], ["Hf", 0.1447, 0.529, 0.7663], ["Hf", 0.5882, 0.1215, 0.8734], ["O", 0.7846, 0.5296, 0.6836], ["O", 0.3095, 0.5213, 0.7393], ["O", 0.5043, 0.52, 0.6247], ["Hf", 0.2189, 0.521, 0.6993], ["O", 0.1512, 0.1985, 0.9165], ["O", 0.9749, 0.5256, 0.7912], ["O", 0.8974, 0.2843, 0.9165], ["O", 0.3619, 0.7047, 0.9636], ["O", 0.8623, 0.1194, 0.6713], ["O", 0.979, 0.9964, 0.6224], ["O", 0.3095, 0.7124, 0.6763], ["Hf", 0.9082, 0.4644, 0.8338], ["Hf", 0.2923, 0.909, 0.7596], ["O", 0.0795, 0.6526, 0.9036], ["O", 0.7388, 0.3593, 0.7511], ["Hf", 0.6539, 0.6268, 0.8213], ["O", 0.0199, 0.9015, 0.8489], ["O", 0.7899, 0.3075, 0.6686], ["Hf", 0.4367, 0.2118, 0.7014], ["O", 0.6472, 0.5949, 0.8615], ["O", 0.3672, 0.2886, 0.7698], ["O", 0.7607, 0.0378, 0.7598], ["O", 0.9335, 0.9477, 0.6883], ["O", 0.5185, 0.9724, 0.8444], ["Hf", 0.977, 0.6546, 0.9389], ["O", 0.0521, 0.1727, 0.7355], ["Hf", 0.7021, 0.1959, 0.939], ["O", 0.5813, 0.7289, 0.916], ["O", 0.5546, 0.1809, 0.7931], ["O", 0.8432, 0.1765, 0.9661], ["Hf", 0.4639, 0.4772, 0.7508]]}, "structure_after_r2scan": {"lattice_angstrom": [[9.228, 5.328, 0.0], [-9.228, 5.328, 0.0], [0.0, 0.0, 46.672]], "sites_fractional": [["Si", 0.0031, 0.5012, 0.5877], ["Si", 0.1673, 0.8333, 0.5877], ["Si", 0.9974, 0.9983, 0.5871], ["Si", 0.1642, 0.3303, 0.5875], ["Si", 0.3332, 0.6675, 0.5871], ["Si", 0.3308, 0.1684, 0.5883], ["Si", 0.5001, 0.5014, 0.588], ["Si", 0.6643, 0.831, 0.5858], ["Si", 0.502, 0.0009, 0.5878], ["Si", 0.6674, 0.336, 0.5864], ["Si", 0.8327, 0.665, 0.587], ["Si", 0.83, 0.1663, 0.5861], ["C", 0.1672, 0.6667, 0.5738], ["C", 0.334, 0.0018, 0.5751], ["C", 0.1639, 0.1651, 0.5738], ["C", 0.3324, 0.4989, 0.5747], ["C", 0.4989, 0.833, 0.5735], ["C", 0.4993, 0.3347, 0.5743], ["C", 0.666, 0.6651, 0.5735], ["C", 0.831, 0.9994, 0.5735], ["C", 0.6655, 0.1685, 0.5734], ["C", 0.8364, 0.5006, 0.5738], ["C", 0.9997, 0.8325, 0.5742], ["C", 0.9996, 0.3333, 0.5741], ["Si", 0.1666, 0.6665, 0.5334], ["Si", 0.3335, 0.0004, 0.534], ["Si", 0.166, 0.1662, 0.5335], ["Si", 0.3333, 0.4996, 0.5337], ["Si", 0.4995, 0.8332, 0.5332], ["Si", 0.4996, 0.3336, 0.5336], ["Si", 0.6663, 0.6659, 0.5332], ["Si", 0.8329, 0.9998, 0.5331], ["Si", 0.6661, 0.167, 0.5332], ["Si", 0.8344, 0.5002, 0.5333], ["Si", 0.9999, 0.8331, 0.5336], ["Si", 0.0001, 0.3335, 0.5334], ["C", 0.1667, 0.5, 0.5198], ["C", 0.3333, 0.8333, 0.5198], ["C", 0.1667, 1.0, 0.5198], ["C", 0.3333, 0.3333, 0.5198], ["C", 0.5, 0.6667, 0.5198], ["C", 0.5, 0.1667, 0.5198], ["C", 0.6667, 0.5, 0.5198], ["C", 0.8333, 0.8333, 0.5198], ["C", 0.6667, 1.0, 0.5198], ["C", 0.8333, 0.3333, 0.5198], ["C", 0.0, 0.6667, 0.5198], ["C", 0.0, 0.1667, 0.5198], ["Si", 0.1667, 0.5, 0.4793], ["Si", 0.3333, 0.8333, 0.4793], ["Si", 0.1667, 1.0, 0.4793], ["Si", 0.3333, 0.3333, 0.4793], ["Si", 0.5, 0.6667, 0.4793], ["Si", 0.5, 0.1667, 0.4793], ["Si", 0.6667, 0.5, 0.4793], ["Si", 0.8333, 0.8333, 0.4793], ["Si", 0.6667, 1.0, 0.4793], ["Si", 0.8333, 0.3333, 0.4793], ["Si", 0.0, 0.6667, 0.4793], ["Si", 0.0, 0.1667, 0.4793], ["C", 0.1667, 0.6667, 0.4658], ["C", 0.3333, 0.0, 0.4658], ["C", 0.1667, 0.1667, 0.4658], ["C", 0.3333, 0.5, 0.4658], ["C", 0.5, 0.8333, 0.4658], ["C", 0.5, 0.3333, 0.4658], ["C", 0.6667, 0.6667, 0.4658], ["C", 0.8333, 0.0, 0.4658], ["C", 0.6667, 0.1667, 0.4658], ["C", 0.8333, 0.5, 0.4658], ["C", 0.0, 0.8333, 0.4658], ["C", 0.0, 0.3333, 0.4658], ["Si", 0.1667, 0.6667, 0.4253], ["Si", 0.3333, 0.0, 0.4253], ["Si", 0.1667, 0.1667, 0.4253], ["Si", 0.3333, 0.5, 0.4253], ["Si", 0.5, 0.8333, 0.4253], ["Si", 0.5, 0.3333, 0.4253], ["Si", 0.6667, 0.6667, 0.4253], ["Si", 0.8333, 0.0, 0.4253], ["Si", 0.6667, 0.1667, 0.4253], ["Si", 0.8333, 0.5, 0.4253], ["Si", 0.0, 0.8333, 0.4253], ["Si", 0.0, 0.3333, 0.4253], ["C", 1.0, 0.5, 0.412], ["C", 0.1667, 0.8333, 0.412], ["C", 0.0, 0.0, 0.412], ["C", 0.1667, 0.3333, 0.412], ["C", 0.3333, 0.6667, 0.412], ["C", 0.3333, 0.1667, 0.412], ["C", 0.5, 0.5, 0.412], ["C", 0.6667, 0.8333, 0.412], ["C", 0.5, 1.0, 0.412], ["C", 0.6667, 0.3333, 0.412], ["C", 0.8333, 0.6667, 0.412], ["C", 0.8333, 0.1667, 0.412], ["Si", 1.0, 0.5, 0.3714], ["Si", 0.1667, 0.8333, 0.3714], ["Si", 0.0, 0.0, 0.3714], ["Si", 0.1667, 0.3333, 0.3714], ["Si", 0.3333, 0.6667, 0.3714], ["Si", 0.3333, 0.1667, 0.3714], ["Si", 0.5, 0.5, 0.3714], ["Si", 0.6667, 0.8333, 0.3714], ["Si", 0.5, 1.0, 0.3714], ["Si", 0.6667, 0.3333, 0.3714], ["Si", 0.8333, 0.6667, 0.3714], ["Si", 0.8333, 0.1667, 0.3714], ["C", 0.1667, 0.6667, 0.3579], ["C", 0.3333, 0.0, 0.3579], ["C", 0.1667, 0.1667, 0.3579], ["C", 0.3333, 0.5, 0.3579], ["C", 0.5, 0.8333, 0.3579], ["C", 0.5, 0.3333, 0.3579], ["C", 0.6667, 0.6667, 0.3579], ["C", 0.8333, 0.0, 0.3579], ["C", 0.6667, 0.1667, 0.3579], ["C", 0.8333, 0.5, 0.3579], ["C", 0.0, 0.8333, 0.3579], ["C", 0.0, 0.3333, 0.3579], ["H", 0.1667, 0.6667, 0.3349], ["H", 0.3333, 0.0, 0.3349], ["H", 0.1667, 0.1667, 0.3349], ["H", 0.3333, 0.5, 0.3349], ["H", 0.5, 0.8333, 0.3349], ["H", 0.5, 0.3333, 0.3349], ["H", 0.6667, 0.6667, 0.3349], ["H", 0.8333, 0.0, 0.3349], ["H", 0.6667, 0.1667, 0.3349], ["H", 0.8333, 0.5, 0.3349], ["H", 0.0, 0.8333, 0.3349], ["H", 0.0, 0.3333, 0.3349], ["Si", 0.9999, 0.499, 0.9998], ["Si", 0.1641, 0.8314, 0.9993], ["Si", 0.9993, 0.0012, 0.0003], ["Si", 0.1657, 0.3346, 0.0006], ["Si", 0.3392, 0.6718, 0.9989], ["Si", 0.3324, 0.164, 0.9989], ["Si", 0.4974, 0.4969, 0.001], ["Si", 0.6678, 0.8352, 0.0012], ["Si", 0.5051, 1.0, 0.9993], ["Si", 0.6667, 0.3312, 0.9995], ["Si", 0.8285, 0.6637, 1.0], ["Si", 0.8364, 0.1674, 0.0011], ["C", 0.1686, 0.6671, 0.0121], ["C", 0.3342, 0.9975, 0.012], ["C", 0.1677, 0.1678, 0.0132], ["C", 0.3328, 0.5018, 0.0129], ["C", 0.5015, 0.8347, 0.014], ["C", 0.4991, 0.3303, 0.013], ["C", 0.665, 0.6659, 0.0136], ["C", 0.8346, 0.0002, 0.014], ["C", 0.6677, 0.1664, 0.0136], ["C", 0.8329, 0.4993, 0.0131], ["C", 0.9979, 0.8319, 0.0129], ["C", 0.0009, 0.3348, 0.014], ["Si", 0.1673, 0.6669, 0.0534], ["Si", 0.3337, 0.9993, 0.0533], ["Si", 0.167, 0.167, 0.0537], ["Si", 0.333, 0.5006, 0.0537], ["Si", 0.4999, 0.8336, 0.0541], ["Si", 0.4996, 0.3322, 0.0537], ["Si", 0.6665, 0.6665, 0.054], ["Si", 0.8336, 1.0, 0.0542], ["Si", 0.6665, 0.1664, 0.0539], ["Si", 0.8331, 0.4996, 0.0537], ["Si", 0.9994, 0.8328, 0.0536], ["Si", 0.0001, 0.3338, 0.0541], ["C", 0.1667, 0.5, 0.0673], ["C", 0.3333, 0.8333, 0.0673], ["C", 0.1667, 1.0, 0.0673], ["C", 0.3333, 0.3333, 0.0673], ["C", 0.5, 0.6667, 0.0673], ["C", 0.5, 0.1667, 0.0673], ["C", 0.6667, 0.5, 0.0673], ["C", 0.8333, 0.8333, 0.0673], ["C", 0.6667, 1.0, 0.0673], ["C", 0.8333, 0.3333, 0.0673], ["C", 0.0, 0.6667, 0.0673], ["C", 0.0, 0.1667, 0.0673], ["Si", 0.1667, 0.5, 0.1079], ["Si", 0.3333, 0.8333, 0.1079], ["Si", 0.1667, 1.0, 0.1079], ["Si", 0.3333, 0.3333, 0.1079], ["Si", 0.5, 0.6667, 0.1079], ["Si", 0.5, 0.1667, 0.1079], ["Si", 0.6667, 0.5, 0.1079], ["Si", 0.8333, 0.8333, 0.1079], ["Si", 0.6667, 1.0, 0.1079], ["Si", 0.8333, 0.3333, 0.1079], ["Si", 0.0, 0.6667, 0.1079], ["Si", 0.0, 0.1667, 0.1079], ["C", 0.1667, 0.6667, 0.1214], ["C", 0.3333, 0.0, 0.1214], ["C", 0.1667, 0.1667, 0.1214], ["C", 0.3333, 0.5, 0.1214], ["C", 0.5, 0.8333, 0.1214], ["C", 0.5, 0.3333, 0.1214], ["C", 0.6667, 0.6667, 0.1214], ["C", 0.8333, 0.0, 0.1214], ["C", 0.6667, 0.1667, 0.1214], ["C", 0.8333, 0.5, 0.1214], ["C", 0.0, 0.8333, 0.1214], ["C", 0.0, 0.3333, 0.1214], ["Si", 0.1667, 0.6667, 0.1619], ["Si", 0.3333, 0.0, 0.1619], ["Si", 0.1667, 0.1667, 0.1619], ["Si", 0.3333, 0.5, 0.1619], ["Si", 0.5, 0.8333, 0.1619], ["Si", 0.5, 0.3333, 0.1619], ["Si", 0.6667, 0.6667, 0.1619], ["Si", 0.8333, 0.0, 0.1619], ["Si", 0.6667, 0.1667, 0.1619], ["Si", 0.8333, 0.5, 0.1619], ["Si", 0.0, 0.8333, 0.1619], ["Si", 0.0, 0.3333, 0.1619], ["C", 1.0, 0.5, 0.1752], ["C", 0.1667, 0.8333, 0.1752], ["C", 0.0, 0.0, 0.1752], ["C", 0.1667, 0.3333, 0.1752], ["C", 0.3333, 0.6667, 0.1752], ["C", 0.3333, 0.1667, 0.1752], ["C", 0.5, 0.5, 0.1752], ["C", 0.6667, 0.8333, 0.1752], ["C", 0.5, 1.0, 0.1752], ["C", 0.6667, 0.3333, 0.1752], ["C", 0.8333, 0.6667, 0.1752], ["C", 0.8333, 0.1667, 0.1752], ["Si", 1.0, 0.5, 0.2158], ["Si", 0.1667, 0.8333, 0.2158], ["Si", 0.0, 0.0, 0.2158], ["Si", 0.1667, 0.3333, 0.2158], ["Si", 0.3333, 0.6667, 0.2158], ["Si", 0.3333, 0.1667, 0.2158], ["Si", 0.5, 0.5, 0.2158], ["Si", 0.6667, 0.8333, 0.2158], ["Si", 0.5, 1.0, 0.2158], ["Si", 0.6667, 0.3333, 0.2158], ["Si", 0.8333, 0.6667, 0.2158], ["Si", 0.8333, 0.1667, 0.2158], ["C", 0.1667, 0.6667, 0.2293], ["C", 0.3333, 0.0, 0.2293], ["C", 0.1667, 0.1667, 0.2293], ["C", 0.3333, 0.5, 0.2293], ["C", 0.5, 0.8333, 0.2293], ["C", 0.5, 0.3333, 0.2293], ["C", 0.6667, 0.6667, 0.2293], ["C", 0.8333, 0.0, 0.2293], ["C", 0.6667, 0.1667, 0.2293], ["C", 0.8333, 0.5, 0.2293], ["C", 0.0, 0.8333, 0.2293], ["C", 0.0, 0.3333, 0.2293], ["H", 0.1667, 0.6667, 0.2522], ["H", 0.3333, 0.0, 0.2522], ["H", 0.1667, 0.1667, 0.2522], ["H", 0.3333, 0.5, 0.2522], ["H", 0.5, 0.8333, 0.2522], ["H", 0.5, 0.3333, 0.2522], ["H", 0.6667, 0.6667, 0.2522], ["H", 0.8333, 0.0, 0.2522], ["H", 0.6667, 0.1667, 0.2522], ["H", 0.8333, 0.5, 0.2522], ["H", 0.0, 0.8333, 0.2522], ["H", 0.0, 0.3333, 0.2522], ["O", 0.6996, 0.4222, 0.8105], ["O", 0.0046, 0.0061, 0.9651], ["O", 0.0534, 0.7534, 0.6805], ["O", 0.3908, 0.5065, 0.6765], ["O", 0.0034, 0.826, 0.9169], ["O", 0.2445, 0.0906, 0.8123], ["Hf", 0.0881, 0.8775, 0.8087], ["Hf", 0.8308, 0.9049, 0.6514], ["O", 0.094, 0.4414, 0.8467], ["O", 0.3761, 0.6155, 0.8505], ["O", 0.6168, 0.9946, 0.9117], ["O", 0.8258, 0.1696, 0.6212], ["O", 0.2457, 0.8202, 0.8009], ["O", 0.6235, 0.7619, 0.8068], ["Hf", 0.8694, 0.031, 0.7158], ["O", 0.621, 0.8792, 0.6715], ["Hf", 0.299, 0.2973, 0.6545], ["Hf", 0.7809, 0.8379, 0.7747], ["O", 0.6733, 0.3564, 0.6217], ["O", 0.6222, 0.2371, 0.9049], ["O", 0.6587, 0.82, 0.6212], ["O", 0.452, 0.4328, 0.811], ["O", 0.875, 0.7079, 0.798], ["Hf", 0.2584, 0.4221, 0.8268], ["Nb", 0.5244, 0.8159, 0.9371], ["O", 0.1918, 0.4506, 0.9063], ["O", 0.4424, 0.0483, 0.7347], ["Hf", 0.4581, 0.2312, 0.811], ["Hf", 0.8539, 0.3788, 0.7092], ["O", 0.7569, 0.2578, 0.8552], ["O", 0.0419, 0.4923, 0.679], ["O", 0.1433, 0.8264, 0.9633], ["O", 0.0172, 0.5012, 0.6238], ["Hf", 0.4322, 0.7933, 0.8127], ["O", 0.5021, 0.3969, 0.9054], ["O", 0.8147, 0.6498, 0.9642], ["Hf", 0.8743, 0.7138, 0.7], ["O", 0.9996, 0.505, 0.9645], ["O", 0.3363, 0.6695, 0.6226], ["Hf", 0.9821, 0.3124, 0.6503], ["O", 0.2275, 0.7577, 0.8574], ["O", 0.6674, 0.3213, 0.9643], ["O", 0.8984, 0.5512, 0.8583], ["O", 0.8975, 0.59, 0.7321], ["O", 0.7916, 0.5313, 0.9146], ["O", 0.5007, 0.0807, 0.6778], ["O", 0.7587, 0.1509, 0.7174], ["Hf", 0.4839, 0.6879, 0.6526], ["O", 0.4836, 0.8852, 0.7735], ["O", 0.5348, 0.3808, 0.7216], ["O", 0.6643, 0.8417, 0.9662], ["O", 0.2563, 0.1529, 0.6855], ["Nb", 0.074, 0.2964, 0.9285], ["O", 0.8176, 0.6504, 0.6222], ["Hf", 0.7004, 0.4226, 0.8787], ["O", 0.317, 0.1431, 0.964], ["Nb", 0.2502, 0.6219, 0.8794], ["Nb", 0.6774, 0.4929, 0.6489], ["O", 0.3787, 0.7478, 0.9055], ["O", 0.3018, 0.5894, 0.7968], ["O", 0.5219, 0.0039, 0.6221], ["Hf", 0.1439, 0.1327, 0.7714], ["O", 0.4857, 0.2127, 0.8569], ["O", 0.9689, 0.9809, 0.7934], ["O", 0.1588, 0.3394, 0.9652], ["Hf", 0.6316, 0.0977, 0.7554], ["O", 0.322, 0.1855, 0.6225], ["O", 0.1322, 0.315, 0.6776], ["O", 0.8111, 0.8178, 0.733], ["O", 0.2604, 0.2907, 0.8567], ["O", 0.1663, 0.8206, 0.6223], ["O", 0.0311, 0.3977, 0.7294], ["O", 0.2125, 0.6744, 0.7431], ["O", 0.7061, 0.6837, 0.6683], ["O", 0.6565, 0.5857, 0.7687], ["O", 0.4944, 0.4907, 0.9663], ["O", 0.2659, 0.0143, 0.8976], ["Hf", 0.1501, 0.0066, 0.9398], ["O", 0.156, 0.3255, 0.6232], ["Hf", 0.3384, 0.229, 0.8865], ["O", 0.1491, 0.938, 0.7628], ["O", 0.1417, 0.3119, 0.7902], ["Hf", 0.6266, 0.5514, 0.9346], ["Hf", 0.107, 0.8197, 0.8808], ["O", 0.5076, 0.3436, 0.6666], ["Hf", 0.6499, 0.074, 0.6564], ["O", 0.5293, 0.002, 0.9635], ["Hf", 0.8152, 0.5156, 0.7705], ["Hf", 0.1445, 0.6859, 0.6532], ["Hf", 0.1462, 0.4896, 0.7657], ["Hf", 0.5882, 0.0877, 0.8732], ["O", 0.787, 0.5058, 0.6819], ["O", 0.31, 0.4834, 0.7386], ["O", 0.5038, 0.5104, 0.6245], ["Hf", 0.2221, 0.5032, 0.6995], ["O", 0.1525, 0.1759, 0.9148], ["O", 0.9765, 0.4879, 0.79], ["O", 0.895, 0.2571, 0.9157], ["O", 0.3669, 0.698, 0.9637], ["O", 0.8682, 0.0951, 0.6695], ["O", 0.9819, 0.9896, 0.622], ["O", 0.3133, 0.696, 0.6766], ["Hf", 0.911, 0.4211, 0.8325], ["Hf", 0.2935, 0.8702, 0.7579], ["O", 0.0899, 0.6392, 0.9037], ["O", 0.7376, 0.3242, 0.7505], ["Hf", 0.6567, 0.5917, 0.8199], ["O", 0.0286, 0.8686, 0.8486], ["O", 0.795, 0.2838, 0.6692], ["Hf", 0.4355, 0.1854, 0.7007], ["O", 0.6457, 0.555, 0.8599], ["O", 0.3674, 0.2491, 0.7687], ["O", 0.7597, 0.0012, 0.759], ["O", 0.9352, 0.9204, 0.6879], ["O", 0.5207, 0.9402, 0.8438], ["Hf", 0.9802, 0.642, 0.9383], ["O", 0.0517, 0.1365, 0.7357], ["Hf", 0.6973, 0.1797, 0.94], ["O", 0.5932, 0.7036, 0.9195], ["O", 0.5539, 0.1437, 0.792], ["O", 0.8445, 0.173, 0.9663], ["Hf", 0.464, 0.4434, 0.7519]]}, "definitions": "The barrier for holes is the channel's valence edge less the insulator's, and that for electrons is the insulator's conduction edge less the channel's. By our own rule, the glass's valence edge passes over one filled level for every 20 anions, which in oxides usually puts it 0.2 to 0.7 eV under the highest, and with nitrogen can put it further. Its conduction edge passes over up to as many empty levels that are spread over fewer than ten atoms.", "run_times": ["r²SCAN and HSE06 on the channel's crystal (8 atoms): 8 s on 16 vCPUs (Intel Xeon).", "melt, quench and vibrations of the glass with PET-MAD, 6 runs (110 atoms): 1,547 to 1,748 s each on 4 vCPUs (AMD EPYC).", "r²SCAN relaxation of the glass in the DFT code, 6 runs (110 atoms): 543 to 1,457 s each on 16 vCPUs (Intel Xeon).", "levels of the glass in the DFT code, once with HSE06 and twice with dielectric-dependent PBE0, 6 runs (110 atoms): 823 to 1,585 s each on 16 vCPUs (Intel Xeon).", "melt and quench of the insulator on the channel with PET-MAD, 10 runs (290 atoms): 942 to 1,781 s each on 16 vCPUs (AMD EPYC, Intel Xeon).", "r²SCAN relaxation of the stack in the DFT code, 10 runs (386 atoms): 286 to 1,109 s each on 16 vCPUs (Intel Xeon)."]}